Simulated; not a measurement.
{"formula": "MnAm6Ge2S14", "space_group": "P3", "property": "band gap", "method": {"name": "HSE06, without phonons or spin–orbit coupling", "program": "our DFT code", "known_error": "We have no test on such magnets, and in our tests on four magnetic dioxides of actinides HSE06 missed the measured gap by 0.3 eV on average."}, "notes": ["With americium this gap may depend on the code: in our one test, of its diiodide, VASP's was 0.4 eV narrower than our DFT code's.", "HSE06's band edges were sought on its k-mesh, at points where the ground state's bands lie at or near their edges, and where its own levels pointed to a narrower gap. So a place that symmetry doesn't fix is usually taken from those bands, and is only rough.", "HSE06 can hold up moments and open a false gap in a compound that is really a metal, as many with one d electron or a mixed valence are.", "HSE06 with spin–orbit coupling isn't set up here for magnets.", "Spin–orbit coupling, which is left out, splits a partly filled f shell, and may change this gap markedly.", "Coordinates of k are in the reciprocal axes of the conventional cell.", "The remaining notes are on the crystal's structure and ground state.", "Nearly all the compounds of Am from which the hull is built are copies of like elements' compounds, so a missing competing phase is likelier than usual.", "A partly filled 5f shell has several states in r²SCAN, and a calculation can end in one that is up to 0.1 eV per atom above the lowest, with another gap and another ranking of the magnetic orders. In our tests against measurement, r²SCAN bound trivalent americium too weakly, by about 0.8 eV for each Am atom, and tetravalent by 0.4. So it can make americium divalent where it really isn't.", "The ground state's moments on americium are the spins alone, without the orbital moments that spin–orbit coupling brings. In trivalent americium, the usual kind, the orbital moment cancels the spin, so americium may really have no moment.", "r²SCAN puts the filled 5f levels of americium too high and the empty ones too low, which can close a gap, and then makes its magnetic order unreliable.", "Without a U, r²SCAN can turn an insulating sulfide or selenide with moments into a metal, as r²SCAN did GaV₄S₈ in our tests, though most such metals had no gap in HSE06 either.", "r²SCAN can give a metal moments that are too large, or that the real one lacks, and can choose the wrong order."], "caution": "The crystal's structure or ground state is in some doubt; see the notes after the results.", "structure": {"cell": {"a": 10.028, "c": 5.904}, "sites": [["Mn", "1a", 0, 0, -0.0031], ["Am", "3d", 0.1292, 0.3626, 0.7944], ["Am", "3d", 0.3583, 0.2235, 0.2864], ["Ge", "1b", "1/3", "2/3", 0.3682], ["Ge", "1c", "2/3", "1/3", 0.868], ["S", "1b", "1/3", "2/3", 0.9977], ["S", "1c", "2/3", "1/3", 0.4983], ["S", "3d", 0.09, 0.2327, 0.2322], ["S", "3d", 0.1012, 0.5837, 0.5151], ["S", "3d", 0.2377, 0.1519, 0.7735], ["S", "3d", 0.5241, 0.1012, 0.0199]], "relaxed_in": "r²SCAN", "starting_structure": "a guess, made by putting other elements into another crystal's structure, with its cell estimated from like compounds, by learned potentials and a fit to DFT's volumes"}, "values": {"band_gap_eV": 0.64, "gap_type": "direct", "valence_top_at": "near k = (0, 0, 0.34)", "conduction_bottom_at": "near k = (0, 0, 0.34)", "least_direct_gap_eV": 0.64, "band_gap_with_spin_orbit_eV": null}, "ground_state": {"method": "r²SCAN", "program": "our DFT code", "energy_above_hull_meV_per_atom": 0, "band_gap_eV": 0.0, "band_gap_with_spin_orbit_eV": 0.0, "magnetic_order": "ferromagnetic"}, "notes_on_the_results": {"notes": ["Both edges belong to the majority spin.", "The structure was relaxed as a metal's, since r²SCAN leaves it no gap.", "The remaining notes are on the crystal's structure and ground state.", "Spin–orbit coupling takes the ground state's density of states at the Fermi level from 0.59 to 0.84 per eV per atom. So large a change may come from a sharp peak, and is then unreliable."]}, "run_times": {"this_property": ["Our DFT code, HSE06 single point with band energies, 4 runs (23 atoms, 36 k-points, spin-polarised): from 15 min to 88 min (both of those: bands at 4 k-points) on 32 vCPUs (Intel Xeon), summing to 4.4 h.", "Our DFT code, PBEsol+U single point, 2 runs (23 atoms, 9 k-points, spin-polarised): 46 s to 6.9 min each on 4 vCPUs (Intel Xeon).", "Our DFT code, PBEsol+U search for the lowest filling of the orbitals (23 atoms, 9 k-points, spin-polarised, light settings): 14 min on 4 vCPUs (Intel Xeon).", "Together these used 141 vCPU-hours."]}}